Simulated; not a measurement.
{"material": "amorphous La₀.₇Be₀.₃O₁.₃₅ on 4H-SiC", "family": "amorphous insulators on GaN and silicon carbide", "design": {"channel": "4H-SiC", "host": "La", "guest": "Be", "share": 0.3, "nitrogen": 0}, "what": "one periodic stack of amorphous La₀.₇Be₀.₃O₁.₃₅ and 4H-SiC(0001), with two interfaces", "formula": "Be12La28C120H24O66Si120", "method": "Quenched from the melt with the learned potential PET-MAD, and partly relaxed in r²SCAN with the channel's inner planes held. The barriers use this stack's line-up, HSE06 edges for the channel, and dielectric-dependent PBE0 edges for the vibrating glass. The channel is two mirrored halves, whose backs are capped with hydrogen and face each other across a gap.", "check_against_measurements": {"summary": "Barriers for holes were compared with 18 photoemission values from three groups, mostly of simple oxides on GaN. A change of insulator within one group's values was 0.63 eV off, against 1.03 eV for predicting no change, but among the metal oxides alone it was hardly better than predicting no change. Barriers for electrons failed the same check (1.6 eV off, no better than no change), and oxynitrides, the interface's own dipole and the other properties are unchecked.", "properties": {"barrier for holes": {"bar": "missed, with an error in a change of 0.63 eV, where 0.5 was allowed and predicting no change gives 1.03", "least_change_taken_as_resolved": "0.65 eV"}}, "failed": {"barrier for electrons": "an error in a change of 1.63 eV, against a bar of 0.50 and 1.60 for predicting no change"}}, "known_limit": "Against 12 measured cases on GaN and SiC, ten of this method's conduction edges were within about 0.8 eV, as often high as low. MgO's was about 3 eV too low, and that of an oxide of Al and Ti 1.5 eV too high. So a change in the barrier for electrons between insulators was no better than predicting none.", "caveats": ["By our own rule, a cell is partly crystallised if its cations' strongest Bragg peak is over half a perfect crystal's. Glassy ones have 0.15 to 0.4 of it, and some lie between.", "The hybrid's gaps of these glasses can miss those of real films by about 2 eV either way. Silica's is 9.9 eV against a measured 8.9 (Afanas'ev and Stesmans, 2000), and MgO's barriers on GaN are 2.3 eV for holes and 0.1 for electrons, against a measured 1.2 and 2.8 (Supardan and colleagues, 2019)."], "quench_ps": 13.8, "partly_crystallised": false, "strongest_bragg_peak_of_the_cations": 0.258, "barriers_ev": {"electrons": 1.027, "holes": 1.505}, "r2scan_gap_at_one_k_point_ev": 1.184, "largest_force_left_ev_angstrom": 0.075, "structure_from_learned_potential": {"lattice_angstrom": [[9.228, 5.328, 0.0], [-9.228, 5.328, 0.0], [0.0, 0.0, 45.474]], "sites_fractional": [["Si", 0.0023, 0.5029, 0.6049], ["Si", 0.1673, 0.8381, 0.6033], ["Si", 0.9995, 0.9999, 0.6022], ["Si", 0.1666, 0.3341, 0.6021], ["Si", 0.338, 0.6654, 0.6021], ["Si", 0.3345, 0.1693, 0.6027], ["Si", 0.5, 0.5004, 0.599], ["Si", 0.6708, 0.8387, 0.6035], ["Si", 0.4995, 0.0068, 0.6049], ["Si", 0.6649, 0.3346, 0.6046], ["Si", 0.8336, 0.6696, 0.602], ["Si", 0.8321, 0.1668, 0.6011], ["C", 0.169, 0.6688, 0.5899], ["C", 0.3339, 0.0028, 0.5888], ["C", 0.1667, 0.1669, 0.589], ["C", 0.3326, 0.4987, 0.5871], ["C", 0.5031, 0.8388, 0.5903], ["C", 0.5012, 0.334, 0.5881], ["C", 0.6667, 0.6708, 0.5886], ["C", 0.8344, 0.0012, 0.5878], ["C", 0.6659, 0.1697, 0.589], ["C", 0.8334, 0.5009, 0.5903], ["C", 0.0002, 0.8342, 0.588], ["C", 1.0, 0.336, 0.5891], ["Si", 0.1667, 0.6669, 0.548], ["Si", 0.3336, 0.0003, 0.5476], ["Si", 0.1666, 0.1663, 0.5474], ["Si", 0.3332, 0.4996, 0.5464], ["Si", 0.5008, 0.8352, 0.548], ["Si", 0.5003, 0.3332, 0.547], ["Si", 0.6665, 0.6675, 0.547], ["Si", 0.8333, 0.9998, 0.5469], ["Si", 0.6659, 0.1672, 0.5477], ["Si", 0.8334, 0.4996, 0.5481], ["Si", 0.0003, 0.8335, 0.5471], ["Si", 1.0, 0.3343, 0.5475], ["C", 0.1667, 0.5, 0.5335], ["C", 0.3333, 0.8333, 0.5335], ["C", 0.1667, 1.0, 0.5335], ["C", 0.3333, 0.3333, 0.5335], ["C", 0.5, 0.6667, 0.5335], ["C", 0.5, 0.1667, 0.5335], ["C", 0.6667, 0.5, 0.5335], ["C", 0.8333, 0.8333, 0.5335], ["C", 0.6667, 1.0, 0.5335], ["C", 0.8333, 0.3333, 0.5335], ["C", 0.0, 0.6667, 0.5335], ["C", 0.0, 0.1667, 0.5335], ["Si", 0.1667, 0.5, 0.4919], ["Si", 0.3333, 0.8333, 0.4919], ["Si", 0.1667, 1.0, 0.4919], ["Si", 0.3333, 0.3333, 0.4919], ["Si", 0.5, 0.6667, 0.4919], ["Si", 0.5, 0.1667, 0.4919], ["Si", 0.6667, 0.5, 0.4919], ["Si", 0.8333, 0.8333, 0.4919], ["Si", 0.6667, 1.0, 0.4919], ["Si", 0.8333, 0.3333, 0.4919], ["Si", 0.0, 0.6667, 0.4919], ["Si", 0.0, 0.1667, 0.4919], ["C", 0.1667, 0.6667, 0.478], ["C", 0.3333, 0.0, 0.478], ["C", 0.1667, 0.1667, 0.478], ["C", 0.3333, 0.5, 0.478], ["C", 0.5, 0.8333, 0.478], ["C", 0.5, 0.3333, 0.478], ["C", 0.6667, 0.6667, 0.478], ["C", 0.8333, 0.0, 0.478], ["C", 0.6667, 0.1667, 0.478], ["C", 0.8333, 0.5, 0.478], ["C", 0.0, 0.8333, 0.478], ["C", 0.0, 0.3333, 0.478], ["Si", 0.1667, 0.6667, 0.4365], ["Si", 0.3333, 0.0, 0.4365], ["Si", 0.1667, 0.1667, 0.4365], ["Si", 0.3333, 0.5, 0.4365], ["Si", 0.5, 0.8333, 0.4365], ["Si", 0.5, 0.3333, 0.4365], ["Si", 0.6667, 0.6667, 0.4365], ["Si", 0.8333, 0.0, 0.4365], ["Si", 0.6667, 0.1667, 0.4365], ["Si", 0.8333, 0.5, 0.4365], ["Si", 0.0, 0.8333, 0.4365], ["Si", 0.0, 0.3333, 0.4365], ["C", 1.0, 0.5, 0.4228], ["C", 0.1667, 0.8333, 0.4228], ["C", 0.0, 0.0, 0.4228], ["C", 0.1667, 0.3333, 0.4228], ["C", 0.3333, 0.6667, 0.4228], ["C", 0.3333, 0.1667, 0.4228], ["C", 0.5, 0.5, 0.4228], ["C", 0.6667, 0.8333, 0.4228], ["C", 0.5, 1.0, 0.4228], ["C", 0.6667, 0.3333, 0.4228], ["C", 0.8333, 0.6667, 0.4228], ["C", 0.8333, 0.1667, 0.4228], ["Si", 1.0, 0.5, 0.3812], ["Si", 0.1667, 0.8333, 0.3812], ["Si", 0.0, 0.0, 0.3812], ["Si", 0.1667, 0.3333, 0.3812], ["Si", 0.3333, 0.6667, 0.3812], ["Si", 0.3333, 0.1667, 0.3812], ["Si", 0.5, 0.5, 0.3812], ["Si", 0.6667, 0.8333, 0.3812], ["Si", 0.5, 1.0, 0.3812], ["Si", 0.6667, 0.3333, 0.3812], ["Si", 0.8333, 0.6667, 0.3812], ["Si", 0.8333, 0.1667, 0.3812], ["C", 0.1667, 0.6667, 0.3673], ["C", 0.3333, 0.0, 0.3673], ["C", 0.1667, 0.1667, 0.3673], ["C", 0.3333, 0.5, 0.3673], ["C", 0.5, 0.8333, 0.3673], ["C", 0.5, 0.3333, 0.3673], ["C", 0.6667, 0.6667, 0.3673], ["C", 0.8333, 0.0, 0.3673], ["C", 0.6667, 0.1667, 0.3673], ["C", 0.8333, 0.5, 0.3673], ["C", 0.0, 0.8333, 0.3673], ["C", 0.0, 0.3333, 0.3673], ["H", 0.1667, 0.6667, 0.3438], ["H", 0.3333, 0.0, 0.3438], ["H", 0.1667, 0.1667, 0.3438], ["H", 0.3333, 0.5, 0.3438], ["H", 0.5, 0.8333, 0.3438], ["H", 0.5, 0.3333, 0.3438], ["H", 0.6667, 0.6667, 0.3438], ["H", 0.8333, 0.0, 0.3438], ["H", 0.6667, 0.1667, 0.3438], ["H", 0.8333, 0.5, 0.3438], ["H", 0.0, 0.8333, 0.3438], ["H", 0.0, 0.3333, 0.3438], ["Si", 0.9981, 0.5001, 0.9997], ["Si", 0.1696, 0.838, 0.0011], ["Si", 0.0031, 0.0026, 0.003], ["Si", 0.1648, 0.3399, 0.0007], ["Si", 0.3314, 0.6667, 0.9992], ["Si", 0.333, 0.1668, 0.0009], ["Si", 0.4961, 0.4982, 0.9993], ["Si", 0.6671, 0.8311, 0.9975], ["Si", 0.4995, 0.9992, 0.9988], ["Si", 0.6652, 0.3358, 0.9983], ["Si", 0.8388, 0.6704, 0.998], ["Si", 0.8361, 0.1639, 0.0002], ["C", 0.1658, 0.6682, 0.0132], ["C", 0.336, 0.0018, 0.0143], ["C", 0.169, 0.1731, 0.0144], ["C", 0.3335, 0.503, 0.0139], ["C", 0.5008, 0.8329, 0.0121], ["C", 0.4995, 0.3336, 0.0132], ["C", 0.6677, 0.6656, 0.0119], ["C", 0.8317, 0.9965, 0.0138], ["C", 0.6672, 0.1673, 0.0119], ["C", 0.8327, 0.5013, 0.0126], ["C", 0.0019, 0.8339, 0.0143], ["C", 0.9976, 0.3342, 0.0142], ["Si", 0.1665, 0.6669, 0.0553], ["Si", 0.3341, 0.0003, 0.0557], ["Si", 0.1675, 0.1685, 0.0558], ["Si", 0.3336, 0.5008, 0.0554], ["Si", 0.5003, 0.8331, 0.0547], ["Si", 0.5001, 0.3335, 0.0552], ["Si", 0.667, 0.6667, 0.0545], ["Si", 0.8323, 0.9989, 0.0555], ["Si", 0.6666, 0.1669, 0.0547], ["Si", 0.8331, 0.5002, 0.0548], ["Si", 0.9999, 0.8326, 0.0558], ["Si", 0.9994, 0.3335, 0.0556], ["C", 0.1667, 0.5, 0.0691], ["C", 0.3333, 0.8333, 0.0691], ["C", 0.1667, 1.0, 0.0691], ["C", 0.3333, 0.3333, 0.0691], ["C", 0.5, 0.6667, 0.0691], ["C", 0.5, 0.1667, 0.0691], ["C", 0.6667, 0.5, 0.0691], ["C", 0.8333, 0.8333, 0.0691], ["C", 0.6667, 1.0, 0.0691], ["C", 0.8333, 0.3333, 0.0691], ["C", 0.0, 0.6667, 0.0691], ["C", 0.0, 0.1667, 0.0691], ["Si", 0.1667, 0.5, 0.1107], ["Si", 0.3333, 0.8333, 0.1107], ["Si", 0.1667, 1.0, 0.1107], ["Si", 0.3333, 0.3333, 0.1107], ["Si", 0.5, 0.6667, 0.1107], ["Si", 0.5, 0.1667, 0.1107], ["Si", 0.6667, 0.5, 0.1107], ["Si", 0.8333, 0.8333, 0.1107], ["Si", 0.6667, 1.0, 0.1107], ["Si", 0.8333, 0.3333, 0.1107], ["Si", 0.0, 0.6667, 0.1107], ["Si", 0.0, 0.1667, 0.1107], ["C", 0.1667, 0.6667, 0.1246], ["C", 0.3333, 0.0, 0.1246], ["C", 0.1667, 0.1667, 0.1246], ["C", 0.3333, 0.5, 0.1246], ["C", 0.5, 0.8333, 0.1246], ["C", 0.5, 0.3333, 0.1246], ["C", 0.6667, 0.6667, 0.1246], ["C", 0.8333, 0.0, 0.1246], ["C", 0.6667, 0.1667, 0.1246], ["C", 0.8333, 0.5, 0.1246], ["C", 0.0, 0.8333, 0.1246], ["C", 0.0, 0.3333, 0.1246], ["Si", 0.1667, 0.6667, 0.1661], ["Si", 0.3333, 0.0, 0.1661], ["Si", 0.1667, 0.1667, 0.1661], ["Si", 0.3333, 0.5, 0.1661], ["Si", 0.5, 0.8333, 0.1661], ["Si", 0.5, 0.3333, 0.1661], ["Si", 0.6667, 0.6667, 0.1661], ["Si", 0.8333, 0.0, 0.1661], ["Si", 0.6667, 0.1667, 0.1661], ["Si", 0.8333, 0.5, 0.1661], ["Si", 0.0, 0.8333, 0.1661], ["Si", 0.0, 0.3333, 0.1661], ["C", 1.0, 0.5, 0.1798], ["C", 0.1667, 0.8333, 0.1798], ["C", 0.0, 0.0, 0.1798], ["C", 0.1667, 0.3333, 0.1798], ["C", 0.3333, 0.6667, 0.1798], ["C", 0.3333, 0.1667, 0.1798], ["C", 0.5, 0.5, 0.1798], ["C", 0.6667, 0.8333, 0.1798], ["C", 0.5, 1.0, 0.1798], ["C", 0.6667, 0.3333, 0.1798], ["C", 0.8333, 0.6667, 0.1798], ["C", 0.8333, 0.1667, 0.1798], ["Si", 1.0, 0.5, 0.2215], ["Si", 0.1667, 0.8333, 0.2215], ["Si", 0.0, 0.0, 0.2215], ["Si", 0.1667, 0.3333, 0.2215], ["Si", 0.3333, 0.6667, 0.2215], ["Si", 0.3333, 0.1667, 0.2215], ["Si", 0.5, 0.5, 0.2215], ["Si", 0.6667, 0.8333, 0.2215], ["Si", 0.5, 1.0, 0.2215], ["Si", 0.6667, 0.3333, 0.2215], ["Si", 0.8333, 0.6667, 0.2215], ["Si", 0.8333, 0.1667, 0.2215], ["C", 0.1667, 0.6667, 0.2353], ["C", 0.3333, 0.0, 0.2353], ["C", 0.1667, 0.1667, 0.2353], ["C", 0.3333, 0.5, 0.2353], ["C", 0.5, 0.8333, 0.2353], ["C", 0.5, 0.3333, 0.2353], ["C", 0.6667, 0.6667, 0.2353], ["C", 0.8333, 0.0, 0.2353], ["C", 0.6667, 0.1667, 0.2353], ["C", 0.8333, 0.5, 0.2353], ["C", 0.0, 0.8333, 0.2353], ["C", 0.0, 0.3333, 0.2353], ["H", 0.1667, 0.6667, 0.2589], ["H", 0.3333, 0.0, 0.2589], ["H", 0.1667, 0.1667, 0.2589], ["H", 0.3333, 0.5, 0.2589], ["H", 0.5, 0.8333, 0.2589], ["H", 0.5, 0.3333, 0.2589], ["H", 0.6667, 0.6667, 0.2589], ["H", 0.8333, 0.0, 0.2589], ["H", 0.6667, 0.1667, 0.2589], ["H", 0.8333, 0.5, 0.2589], ["H", 0.0, 0.8333, 0.2589], ["H", 0.0, 0.3333, 0.2589], ["O", 0.8562, 0.6799, 0.9617], ["La", 0.2786, 0.3029, 0.9307], ["La", 0.7068, 0.0085, 0.8564], ["O", 0.1693, 0.074, 0.7359], ["O", 0.2085, 0.2935, 0.6964], ["O", 0.8633, 0.4859, 0.8056], ["La", 0.1529, 0.0487, 0.8716], ["O", 0.1503, 0.5295, 0.9156], ["La", 0.4879, 0.7963, 0.9235], ["O", 0.1061, 0.5315, 0.7033], ["O", 0.182, 0.6593, 0.7781], ["O", 0.4269, 0.4742, 0.8957], ["O", 0.4526, 0.8336, 0.8732], ["La", 0.9923, 0.31, 0.6735], ["O", 0.7427, 0.7737, 0.8968], ["O", 0.3199, 0.8849, 0.9148], ["O", 0.1659, 0.8481, 0.6387], ["La", 0.1694, 0.0313, 0.6784], ["O", 0.4566, 0.1738, 0.6892], ["O", 0.4522, 0.8913, 0.7413], ["O", 0.3105, 0.6547, 0.9629], ["O", 0.9376, 0.9749, 0.8389], ["O", 0.6639, 0.3438, 0.9621], ["La", 0.1244, 0.831, 0.7504], ["Be", 0.3379, 0.9416, 0.9469], ["O", 0.4261, 0.6667, 0.6944], ["O", 0.3129, 0.5181, 0.8153], ["O", 0.146, 0.0209, 0.9206], ["O", 0.1127, 0.5972, 0.8428], ["O", 0.8994, 0.7597, 0.7796], ["La", 0.7997, 0.5363, 0.6811], ["O", 0.3492, 0.1787, 0.6385], ["La", 0.7844, 0.4185, 0.8546], ["Be", 0.955, 0.4597, 0.7241], ["La", 0.7934, 0.2785, 0.9318], ["O", 0.4822, 0.9865, 0.9623], ["O", 0.8177, 0.4867, 0.9059], ["La", 0.8831, 0.9925, 0.928], ["O", 0.9879, 0.9844, 0.638], ["Be", 0.8607, 0.8349, 0.6521], ["La", 0.3005, 0.6091, 0.7409], ["O", 0.7692, 0.6393, 0.8462], ["O", 0.586, 0.5135, 0.7023], ["O", 0.7546, 0.0326, 0.6878], ["La", 0.6727, 0.7921, 0.7082], ["La", 0.3683, 0.7736, 0.8211], ["La", 0.3892, 0.291, 0.7342], ["La", 0.0099, 0.17, 0.7453], ["O", 0.557, 0.7246, 0.7586], ["La", 0.511, 0.5227, 0.8445], ["O", 0.9058, 0.5798, 0.7309], ["O", 0.6424, 0.3271, 0.6403], ["O", 0.6979, 0.8561, 0.6399], ["Be", 0.0332, 0.1286, 0.8242], ["O", 0.7006, 0.0438, 0.9076], ["O", 0.1831, 0.8655, 0.9639], ["O", 0.9738, 0.1463, 0.7945], ["O", 0.6682, 0.8271, 0.961], ["Be", 0.1607, 0.0086, 0.9539], ["O", 0.2928, 0.9466, 0.8554], ["O", 0.1716, 0.3373, 0.6375], ["O", 0.1616, 0.3647, 0.9647], ["O", 0.7421, 0.9889, 0.7496], ["O", 0.9937, 0.7902, 0.8783], ["La", 0.6138, 0.1232, 0.7178], ["O", 0.061, 0.2069, 0.9015], ["Be", 0.575, 0.8785, 0.7544], ["O", 0.8776, 0.8188, 0.6857], ["O", 0.2476, 0.3808, 0.7627], ["Be", 0.1594, 0.5097, 0.9504], ["Be", 0.8324, 0.7465, 0.8729], ["O", 0.1734, 0.236, 0.8401], ["La", 0.7367, 0.5033, 0.7685], ["O", 0.2278, 0.9363, 0.7968], ["Be", 0.3545, 0.8988, 0.8805], ["La", 0.4437, 0.1447, 0.8086], ["La", 0.7767, 0.8721, 0.7948], ["Be", 0.3446, 0.4322, 0.791], ["O", 0.4806, 0.4851, 0.9633], ["O", 0.8224, 0.3434, 0.6998], ["O", 0.0047, 0.5036, 0.6408], ["La", 0.3954, 0.4697, 0.6664], ["O", 0.8254, 0.6834, 0.6373], ["O", 0.9684, 0.3638, 0.7498], ["O", 0.5635, 0.2468, 0.7557], ["O", 0.4992, 0.0282, 0.6405], ["La", 0.1361, 0.408, 0.8703], ["Be", 0.7395, 0.0097, 0.655], ["La", 0.0326, 0.7522, 0.8253], ["O", 0.5458, 0.3149, 0.8469], ["O", 0.5951, 0.7756, 0.828], ["La", 0.0426, 0.4189, 0.7994], ["O", 0.5678, 0.027, 0.8188], ["O", 0.0079, 0.4996, 0.9632], ["La", 0.2452, 0.7284, 0.6713], ["O", 0.3154, 0.1466, 0.9647], ["O", 0.8241, 0.1513, 0.6366], ["O", 0.1939, 0.8616, 0.702], ["O", 0.8946, 0.2753, 0.8511], ["Be", 0.4932, 0.1769, 0.6544], ["O", 0.3523, 0.6476, 0.6368], ["La", 0.6631, 0.5616, 0.9288], ["O", 0.8478, 0.155, 0.9645], ["O", 0.0243, 0.0071, 0.9676], ["O", 0.4784, 0.4117, 0.7915], ["La", 0.0536, 0.6929, 0.921]]}, "structure_after_r2scan": {"lattice_angstrom": [[9.228, 5.328, 0.0], [-9.228, 5.328, 0.0], [0.0, 0.0, 45.474]], "sites_fractional": [["Si", 0.0001, 0.5, 0.6053], ["Si", 0.1658, 0.8357, 0.6036], ["Si", 0.9969, 0.9966, 0.6029], ["Si", 0.1624, 0.33, 0.6023], ["Si", 0.339, 0.6653, 0.6026], ["Si", 0.3299, 0.1661, 0.6027], ["Si", 0.4994, 0.4996, 0.593], ["Si", 0.6686, 0.8378, 0.6036], ["Si", 0.4976, 0.0061, 0.6052], ["Si", 0.6647, 0.3335, 0.6047], ["Si", 0.8336, 0.6669, 0.6023], ["Si", 0.8295, 0.1636, 0.6014], ["C", 0.1686, 0.6666, 0.5905], ["C", 0.3319, 0.0012, 0.5889], ["C", 0.1637, 0.1644, 0.5892], ["C", 0.3308, 0.4965, 0.5874], ["C", 0.5018, 0.838, 0.5904], ["C", 0.4993, 0.3323, 0.5884], ["C", 0.6661, 0.6692, 0.5887], ["C", 0.8329, 0.999, 0.588], ["C", 0.6646, 0.1686, 0.5892], ["C", 0.8323, 0.4992, 0.5904], ["C", 0.9988, 0.8321, 0.5884], ["C", 0.9976, 0.3333, 0.5893], ["Si", 0.1668, 0.667, 0.5483], ["Si", 0.3328, 0.9997, 0.5478], ["Si", 0.1653, 0.1651, 0.5476], ["Si", 0.3319, 0.4991, 0.5459], ["Si", 0.5007, 0.8357, 0.5482], ["Si", 0.4999, 0.332, 0.5463], ["Si", 0.6674, 0.6683, 0.5463], ["Si", 0.8331, 0.9998, 0.5472], ["Si", 0.6662, 0.1671, 0.5478], ["Si", 0.8338, 0.4993, 0.5482], ["Si", 0.0005, 0.8332, 0.5474], ["Si", 0.9991, 0.3332, 0.5477], ["C", 0.1667, 0.5, 0.5335], ["C", 0.3333, 0.8333, 0.5335], ["C", 0.1667, 1.0, 0.5335], ["C", 0.3333, 0.3333, 0.5335], ["C", 0.5, 0.6667, 0.5335], ["C", 0.5, 0.1667, 0.5335], ["C", 0.6667, 0.5, 0.5335], ["C", 0.8333, 0.8333, 0.5335], ["C", 0.6667, 1.0, 0.5335], ["C", 0.8333, 0.3333, 0.5335], ["C", 0.0, 0.6667, 0.5335], ["C", 0.0, 0.1667, 0.5335], ["Si", 0.1667, 0.5, 0.4919], ["Si", 0.3333, 0.8333, 0.4919], ["Si", 0.1667, 1.0, 0.4919], ["Si", 0.3333, 0.3333, 0.4919], ["Si", 0.5, 0.6667, 0.4919], ["Si", 0.5, 0.1667, 0.4919], ["Si", 0.6667, 0.5, 0.4919], ["Si", 0.8333, 0.8333, 0.4919], ["Si", 0.6667, 1.0, 0.4919], ["Si", 0.8333, 0.3333, 0.4919], ["Si", 0.0, 0.6667, 0.4919], ["Si", 0.0, 0.1667, 0.4919], ["C", 0.1667, 0.6667, 0.478], ["C", 0.3333, 0.0, 0.478], ["C", 0.1667, 0.1667, 0.478], ["C", 0.3333, 0.5, 0.478], ["C", 0.5, 0.8333, 0.478], ["C", 0.5, 0.3333, 0.478], ["C", 0.6667, 0.6667, 0.478], ["C", 0.8333, 0.0, 0.478], ["C", 0.6667, 0.1667, 0.478], ["C", 0.8333, 0.5, 0.478], ["C", 0.0, 0.8333, 0.478], ["C", 0.0, 0.3333, 0.478], ["Si", 0.1667, 0.6667, 0.4365], ["Si", 0.3333, 0.0, 0.4365], ["Si", 0.1667, 0.1667, 0.4365], ["Si", 0.3333, 0.5, 0.4365], ["Si", 0.5, 0.8333, 0.4365], ["Si", 0.5, 0.3333, 0.4365], ["Si", 0.6667, 0.6667, 0.4365], ["Si", 0.8333, 0.0, 0.4365], ["Si", 0.6667, 0.1667, 0.4365], ["Si", 0.8333, 0.5, 0.4365], ["Si", 0.0, 0.8333, 0.4365], ["Si", 0.0, 0.3333, 0.4365], ["C", 1.0, 0.5, 0.4228], ["C", 0.1667, 0.8333, 0.4228], ["C", 0.0, 0.0, 0.4228], ["C", 0.1667, 0.3333, 0.4228], ["C", 0.3333, 0.6667, 0.4228], ["C", 0.3333, 0.1667, 0.4228], ["C", 0.5, 0.5, 0.4228], ["C", 0.6667, 0.8333, 0.4228], ["C", 0.5, 1.0, 0.4228], ["C", 0.6667, 0.3333, 0.4228], ["C", 0.8333, 0.6667, 0.4228], ["C", 0.8333, 0.1667, 0.4228], ["Si", 1.0, 0.5, 0.3812], ["Si", 0.1667, 0.8333, 0.3812], ["Si", 0.0, 0.0, 0.3812], ["Si", 0.1667, 0.3333, 0.3812], ["Si", 0.3333, 0.6667, 0.3812], ["Si", 0.3333, 0.1667, 0.3812], ["Si", 0.5, 0.5, 0.3812], ["Si", 0.6667, 0.8333, 0.3812], ["Si", 0.5, 1.0, 0.3812], ["Si", 0.6667, 0.3333, 0.3812], ["Si", 0.8333, 0.6667, 0.3812], ["Si", 0.8333, 0.1667, 0.3812], ["C", 0.1667, 0.6667, 0.3673], ["C", 0.3333, 0.0, 0.3673], ["C", 0.1667, 0.1667, 0.3673], ["C", 0.3333, 0.5, 0.3673], ["C", 0.5, 0.8333, 0.3673], ["C", 0.5, 0.3333, 0.3673], ["C", 0.6667, 0.6667, 0.3673], ["C", 0.8333, 0.0, 0.3673], ["C", 0.6667, 0.1667, 0.3673], ["C", 0.8333, 0.5, 0.3673], ["C", 0.0, 0.8333, 0.3673], ["C", 0.0, 0.3333, 0.3673], ["H", 0.1667, 0.6667, 0.3438], ["H", 0.3333, 0.0, 0.3438], ["H", 0.1667, 0.1667, 0.3438], ["H", 0.3333, 0.5, 0.3438], ["H", 0.5, 0.8333, 0.3438], ["H", 0.5, 0.3333, 0.3438], ["H", 0.6667, 0.6667, 0.3438], ["H", 0.8333, 0.0, 0.3438], ["H", 0.6667, 0.1667, 0.3438], ["H", 0.8333, 0.5, 0.3438], ["H", 0.0, 0.8333, 0.3438], ["H", 0.0, 0.3333, 0.3438], ["Si", 0.9993, 0.4986, 0.9998], ["Si", 0.1695, 0.8365, 0.0008], ["Si", 0.004, 0.0011, 0.0028], ["Si", 0.1655, 0.3382, 0.002], ["Si", 0.332, 0.6656, 0.0005], ["Si", 0.3333, 0.1663, 0.0008], ["Si", 0.4965, 0.4973, 0.9991], ["Si", 0.6673, 0.83, 0.9985], ["Si", 0.4989, 0.997, 0.9989], ["Si", 0.6668, 0.3324, 0.998], ["Si", 0.8375, 0.6675, 0.9978], ["Si", 0.8361, 0.1616, 0.001], ["C", 0.1659, 0.6675, 0.0136], ["C", 0.3354, 0.0006, 0.0143], ["C", 0.1689, 0.1712, 0.0148], ["C", 0.3347, 0.5017, 0.0147], ["C", 0.5012, 0.8323, 0.0129], ["C", 0.5008, 0.3327, 0.013], ["C", 0.6676, 0.6639, 0.0122], ["C", 0.8331, 0.9948, 0.0144], ["C", 0.6668, 0.1647, 0.0123], ["C", 0.8332, 0.4994, 0.0125], ["C", 0.0015, 0.8318, 0.0141], ["C", 0.9975, 0.3328, 0.0148], ["Si", 0.1662, 0.6669, 0.0553], ["Si", 0.334, 0.0, 0.0555], ["Si", 0.1674, 0.1681, 0.0558], ["Si", 0.3341, 0.5006, 0.0556], ["Si", 0.5004, 0.833, 0.0548], ["Si", 0.5004, 0.3333, 0.0549], ["Si", 0.6669, 0.666, 0.0544], ["Si", 0.8327, 0.9985, 0.0556], ["Si", 0.6663, 0.1663, 0.0546], ["Si", 0.8331, 0.4998, 0.0546], ["Si", 0.9998, 0.832, 0.0555], ["Si", 0.9992, 0.3334, 0.0557], ["C", 0.1667, 0.5, 0.0691], ["C", 0.3333, 0.8333, 0.0691], ["C", 0.1667, 1.0, 0.0691], ["C", 0.3333, 0.3333, 0.0691], ["C", 0.5, 0.6667, 0.0691], ["C", 0.5, 0.1667, 0.0691], ["C", 0.6667, 0.5, 0.0691], ["C", 0.8333, 0.8333, 0.0691], ["C", 0.6667, 1.0, 0.0691], ["C", 0.8333, 0.3333, 0.0691], ["C", 0.0, 0.6667, 0.0691], ["C", 0.0, 0.1667, 0.0691], ["Si", 0.1667, 0.5, 0.1107], ["Si", 0.3333, 0.8333, 0.1107], ["Si", 0.1667, 1.0, 0.1107], ["Si", 0.3333, 0.3333, 0.1107], ["Si", 0.5, 0.6667, 0.1107], ["Si", 0.5, 0.1667, 0.1107], ["Si", 0.6667, 0.5, 0.1107], ["Si", 0.8333, 0.8333, 0.1107], ["Si", 0.6667, 1.0, 0.1107], ["Si", 0.8333, 0.3333, 0.1107], ["Si", 0.0, 0.6667, 0.1107], ["Si", 0.0, 0.1667, 0.1107], ["C", 0.1667, 0.6667, 0.1246], ["C", 0.3333, 0.0, 0.1246], ["C", 0.1667, 0.1667, 0.1246], ["C", 0.3333, 0.5, 0.1246], ["C", 0.5, 0.8333, 0.1246], ["C", 0.5, 0.3333, 0.1246], ["C", 0.6667, 0.6667, 0.1246], ["C", 0.8333, 0.0, 0.1246], ["C", 0.6667, 0.1667, 0.1246], ["C", 0.8333, 0.5, 0.1246], ["C", 0.0, 0.8333, 0.1246], ["C", 0.0, 0.3333, 0.1246], ["Si", 0.1667, 0.6667, 0.1661], ["Si", 0.3333, 0.0, 0.1661], ["Si", 0.1667, 0.1667, 0.1661], ["Si", 0.3333, 0.5, 0.1661], ["Si", 0.5, 0.8333, 0.1661], ["Si", 0.5, 0.3333, 0.1661], ["Si", 0.6667, 0.6667, 0.1661], ["Si", 0.8333, 0.0, 0.1661], ["Si", 0.6667, 0.1667, 0.1661], ["Si", 0.8333, 0.5, 0.1661], ["Si", 0.0, 0.8333, 0.1661], ["Si", 0.0, 0.3333, 0.1661], ["C", 1.0, 0.5, 0.1798], ["C", 0.1667, 0.8333, 0.1798], ["C", 0.0, 0.0, 0.1798], ["C", 0.1667, 0.3333, 0.1798], ["C", 0.3333, 0.6667, 0.1798], ["C", 0.3333, 0.1667, 0.1798], ["C", 0.5, 0.5, 0.1798], ["C", 0.6667, 0.8333, 0.1798], ["C", 0.5, 1.0, 0.1798], ["C", 0.6667, 0.3333, 0.1798], ["C", 0.8333, 0.6667, 0.1798], ["C", 0.8333, 0.1667, 0.1798], ["Si", 1.0, 0.5, 0.2215], ["Si", 0.1667, 0.8333, 0.2215], ["Si", 0.0, 0.0, 0.2215], ["Si", 0.1667, 0.3333, 0.2215], ["Si", 0.3333, 0.6667, 0.2215], ["Si", 0.3333, 0.1667, 0.2215], ["Si", 0.5, 0.5, 0.2215], ["Si", 0.6667, 0.8333, 0.2215], ["Si", 0.5, 1.0, 0.2215], ["Si", 0.6667, 0.3333, 0.2215], ["Si", 0.8333, 0.6667, 0.2215], ["Si", 0.8333, 0.1667, 0.2215], ["C", 0.1667, 0.6667, 0.2353], ["C", 0.3333, 0.0, 0.2353], ["C", 0.1667, 0.1667, 0.2353], ["C", 0.3333, 0.5, 0.2353], ["C", 0.5, 0.8333, 0.2353], ["C", 0.5, 0.3333, 0.2353], ["C", 0.6667, 0.6667, 0.2353], ["C", 0.8333, 0.0, 0.2353], ["C", 0.6667, 0.1667, 0.2353], ["C", 0.8333, 0.5, 0.2353], ["C", 0.0, 0.8333, 0.2353], ["C", 0.0, 0.3333, 0.2353], ["H", 0.1667, 0.6667, 0.2589], ["H", 0.3333, 0.0, 0.2589], ["H", 0.1667, 0.1667, 0.2589], ["H", 0.3333, 0.5, 0.2589], ["H", 0.5, 0.8333, 0.2589], ["H", 0.5, 0.3333, 0.2589], ["H", 0.6667, 0.6667, 0.2589], ["H", 0.8333, 0.0, 0.2589], ["H", 0.6667, 0.1667, 0.2589], ["H", 0.8333, 0.5, 0.2589], ["H", 0.0, 0.8333, 0.2589], ["H", 0.0, 0.3333, 0.2589], ["O", 0.851, 0.6731, 0.9615], ["La", 0.2635, 0.2931, 0.9311], ["La", 0.7055, 0.97, 0.8587], ["O", 0.1562, 0.0598, 0.7343], ["O", 0.2077, 0.29, 0.6961], ["O", 0.8503, 0.4516, 0.8057], ["La", 0.1706, 0.0213, 0.8701], ["O", 0.1736, 0.5257, 0.917], ["La", 0.4835, 0.7651, 0.9248], ["O", 0.0963, 0.5168, 0.7026], ["O", 0.1727, 0.6474, 0.7822], ["O", 0.4349, 0.4389, 0.8967], ["O", 0.4457, 0.7918, 0.8742], ["La", 0.9864, 0.2979, 0.6738], ["O", 0.7385, 0.7495, 0.898], ["O", 0.3178, 0.8666, 0.9142], ["O", 0.164, 0.8434, 0.6391], ["La", 0.1688, 0.0189, 0.6786], ["O", 0.4482, 0.1697, 0.6885], ["O", 0.4433, 0.89, 0.7438], ["O", 0.3116, 0.6538, 0.9645], ["O", 0.9267, 0.9477, 0.8399], ["O", 0.6691, 0.3349, 0.9618], ["La", 0.1174, 0.8227, 0.7511], ["Be", 0.3374, 0.9223, 0.9463], ["O", 0.4159, 0.6516, 0.696], ["O", 0.304, 0.4863, 0.8165], ["O", 0.1536, 0.0299, 0.9194], ["O", 0.0838, 0.5529, 0.8456], ["O", 0.8879, 0.7353, 0.7805], ["La", 0.798, 0.5287, 0.6817], ["O", 0.3458, 0.1808, 0.6384], ["La", 0.7717, 0.381, 0.8544], ["Be", 0.9474, 0.4446, 0.7239], ["La", 0.7895, 0.2449, 0.9301], ["O", 0.4806, 0.9806, 0.9626], ["O", 0.8243, 0.4597, 0.9057], ["La", 0.877, 0.9667, 0.9287], ["O", 0.9844, 0.9793, 0.6389], ["Be", 0.8571, 0.8277, 0.6527], ["La", 0.2827, 0.5962, 0.7418], ["O", 0.7638, 0.6024, 0.8495], ["O", 0.5849, 0.5064, 0.7032], ["O", 0.7509, 0.0217, 0.6881], ["La", 0.6628, 0.7779, 0.7094], ["La", 0.3728, 0.7389, 0.8221], ["La", 0.3839, 0.2813, 0.7351], ["La", 0.9965, 0.1505, 0.7457], ["O", 0.5311, 0.7127, 0.7629], ["La", 0.5009, 0.4818, 0.8449], ["O", 0.9049, 0.5698, 0.7306], ["O", 0.6379, 0.3273, 0.6404], ["O", 0.6942, 0.8495, 0.64], ["Be", 0.025, 0.1019, 0.826], ["O", 0.6842, 0.0078, 0.9086], ["O", 0.184, 0.8627, 0.9632], ["O", 0.9744, 0.1265, 0.7953], ["O", 0.668, 0.8261, 0.9624], ["Be", 0.1664, 0.0075, 0.9532], ["O", 0.2841, 0.8939, 0.854], ["O", 0.1692, 0.3367, 0.6377], ["O", 0.1642, 0.3641, 0.9664], ["O", 0.7312, 0.9674, 0.7497], ["O", 0.9937, 0.7745, 0.8795], ["La", 0.5968, 0.1025, 0.7152], ["O", 0.0149, 0.2034, 0.909], ["Be", 0.5624, 0.869, 0.7566], ["O", 0.8694, 0.8078, 0.6864], ["O", 0.2454, 0.3713, 0.7623], ["Be", 0.1656, 0.5061, 0.952], ["Be", 0.8287, 0.7218, 0.8739], ["O", 0.1588, 0.2071, 0.8447], ["La", 0.7339, 0.4811, 0.7682], ["O", 0.2143, 0.936, 0.797], ["Be", 0.349, 0.8578, 0.8805], ["La", 0.452, 0.1078, 0.8042], ["La", 0.7643, 0.8488, 0.7955], ["Be", 0.3455, 0.4196, 0.79], ["O", 0.4814, 0.4862, 0.963], ["O", 0.8145, 0.3285, 0.7011], ["O", 0.9996, 0.4981, 0.6414], ["La", 0.3875, 0.4547, 0.6674], ["O", 0.8209, 0.6772, 0.6376], ["O", 0.9718, 0.3563, 0.7501], ["O", 0.5557, 0.2251, 0.7544], ["O", 0.4953, 0.0282, 0.6407], ["La", 0.114, 0.3774, 0.8726], ["Be", 0.7394, 0.0017, 0.6551], ["La", 0.0276, 0.7223, 0.8253], ["O", 0.5268, 0.2662, 0.8446], ["O", 0.5923, 0.7339, 0.8303], ["La", 0.0369, 0.3947, 0.8005], ["O", 0.5701, 0.982, 0.8166], ["O", 0.0143, 0.4991, 0.9634], ["La", 0.2334, 0.7092, 0.6704], ["O", 0.3145, 0.1487, 0.9648], ["O", 0.8191, 0.1447, 0.637], ["O", 0.1965, 0.8486, 0.7024], ["O", 0.8756, 0.2352, 0.8531], ["Be", 0.4874, 0.1754, 0.6538], ["O", 0.3595, 0.6441, 0.637], ["La", 0.6598, 0.5273, 0.9288], ["O", 0.8473, 0.1467, 0.9658], ["O", 0.029, 0.0047, 0.9675], ["O", 0.4791, 0.3994, 0.7893], ["La", 0.0521, 0.6689, 0.9213]]}, "definitions": "The barrier for holes is the channel's valence edge less the insulator's, and that for electrons is the insulator's conduction edge less the channel's. By our own rule, the glass's valence edge passes over one filled level for every 20 anions, which in oxides usually puts it 0.2 to 0.7 eV under the highest, and with nitrogen can put it further. Its conduction edge passes over up to as many empty levels that are spread over fewer than ten atoms.", "run_times": ["r²SCAN and HSE06 on the channel's crystal (8 atoms): 8 s on 16 vCPUs (Intel Xeon).", "melt, quench and vibrations of the glass with PET-MAD, 6 runs (101 atoms): 2,463 to 2,629 s each on 4 vCPUs (AMD EPYC).", "r²SCAN relaxation of the glass in the DFT code, 6 runs (101 atoms): 337 to 591 s each on 16 vCPUs (AMD EPYC, Intel Xeon).", "levels of the glass in the DFT code, once with HSE06 and twice with dielectric-dependent PBE0, 6 runs (101 atoms): 236 to 787 s each on 16 vCPUs (AMD EPYC, Intel Xeon).", "melt and quench of the insulator on the channel with PET-MAD, 10 runs (274 atoms): 826 to 1,946 s each on 16 vCPUs (AMD EPYC, Intel Xeon).", "r²SCAN relaxation of the stack in the DFT code, 10 runs (370 atoms): 207 to 620 s each on 16 vCPUs (AMD EPYC, Intel Xeon)."]}